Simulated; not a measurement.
{"material": "amorphous SiO₂/largely crystalline HfO₂ with an oxide layer of 75% Al and 25% Sc", "family": "dipole layers between amorphous silica and largely crystalline hafnia", "design": {"dopant": "Sc", "codopant": "Al", "share": 75}, "added_cations_1e14_per_cm2": {"Al": 5.44, "Sc": 1.81}, "method": "Learned potentials made this structure. NEP89 quenched the two films, and PET-MAD relaxed them, and then, with every mass set to 25 u, melted the middle of the stack at 5000 K, held it at 3200 K for 4.5 ps, cooled it to 1400 K in 9 ps and then to 100 K, and relaxed it. r²SCAN at 500 eV (PAW, Γ point, dipole correction) then relaxed it for up to 12 steps, towards 0.12 eV/Å. Atoms tagged 0 stayed where the potentials put them, and those tagged 2 moved as one body. The undoped stacks' and crystalline oxides' values were calculated beforehand in the DFT code, with the same PAW files. A threshold shift is the vacuum step of a blank, which is the same stack with a layer of HfO₂, less this stack's.", "check_against_measurements": "This method missed its check: for six elements, differences between mean shifts were 0.32 V off, where 0.25 was allowed and predicting no change gives 0.44. That supports a large change's direction, and not its size. The other quantities are unchecked. Measured with Al alone, in other stacks: +40 mV for each 10¹⁴/cm² (Suarez-Segovia et al., IEEE Electron Device Letters), and +0.12 V for 0.56 nm of its oxide (Zheng et al., IEEE Transactions on Electron Devices, 2022). Measured with Sc alone, in other stacks: −0.05 V for a whole film of its oxide, with fixed charge taken out (Adachi et al., ECS Transactions 11(4), 157, 2007).", "limits": "There is no silicon channel, gate metal or fixed charge, and the layer was put at the interface by hand. The potentials have no explicit long-range electrostatics. PET-MAD's energies favour large dipoles more than r²SCAN's do, so it probably exaggerates differences between layers. The slab's free faces can set its gap. The melt's height is fixed by an assumed volume for each oxide, which the added thickness mostly repeats.", "note": "This is one small glass. Its step scatters from glass to glass by 0.6 to 1.2 V, depending on the layer, so only the mean of many is a prediction. A state's shares are as the DFT code divides it among the atoms, and another division would give other shares.", "zero_of_the_shifts": "The blank only adds HfO₂ to HfO₂, which should shift nothing, yet its vacuum step lies 0.26 ± 0.05 V from that of the stack with no layer, for an unknown cause. So the zero of these shifts is unsure by about that much, and those from the blank were mostly more negative than the measured ones.", "threshold_shift_of_all_cells_V": {"mean": 0.098, "standard_error": 0.076, "cells": 128, "mean_from_the_stack_with_no_layer": 0.363}, "r2SCAN": {"vacuum_step_hafnia_less_silica_eV": -1.854, "slab_gap_eV": 4.148, "highest_filled_state_shares": {"Si": 0.01, "O": 0.94, "Hf": 0.03, "Al": 0.02, "Sc": 0.0}, "lowest_empty_state_shares": {"Si": 0.0, "O": 0.4, "Hf": 0.59, "Al": 0.0, "Sc": 0.0}, "threshold_shift_V": 0.328, "largest_force_left_eV_per_angstrom": 0.073, "dopants": {"Al": {"effective_coordination_number": 4.1, "oxygen_bond_angstrom": 1.79, "share_of_its_oxygens_on_Si": 0.36, "share_of_its_oxygens_on_Hf": 0.64}, "Sc": {"effective_coordination_number": 4.88, "oxygen_bond_angstrom": 2.116, "share_of_its_oxygens_on_Si": 0.5, "share_of_its_oxygens_on_Hf": 0.5}}, "Si_O_Si_bridges": 42, "oxygens_on_one_Si": 13, "O_O_bonds": 0}, "structure_from_the_learned_potentials": {"cell_angstrom": [10.5, 10.5, 28.0], "elements": "Si Si O O Si O Si O Si Si O O O O O O Si O O Si O O Si O O O O O Si O O O O Si O O Si Si O O Si O Si Si O O Si Si O O O O O O Si O O O O O O O Si O O Si O Si Si O O Si O O O Hf Hf O Hf Hf O Hf Hf O O O O O O Hf O O O O O O O O O Hf Hf O O O Hf Hf O O O Hf O O O O Hf O Hf O O Hf Hf O Hf Hf Hf Hf O O O O O Hf O Hf O O O O O Hf O O O Hf Al O Al O Al O Sc O O O O Al O O Al Sc O O O Al", "tags": "10101111000111100010000110110000000110011110001110101001110001100001000111221222111212212211122122212112111212222121112212112121112222112121112211111111111111111111", "positions_angstrom": [[9.993, 3.91, 11.782], [3.743, 7.962, 6.051], [1.884, 9.343, 15.269], [6.683, 7.696, 7.946], [8.126, 6.241, 11.208], [1.128, 7.823, 9.382], [10.033, 1.98, 14.32], [2.742, 5.652, 9.149], [7.82, 4.75, 7.104], [2.595, 2.684, 7.38], [5.491, 1.182, 6.217], [0.794, 1.335, 13.106], [5.874, 2.65, 12.147], [8.21, 1.299, 10.752], [6.495, 9.829, 9.926], [7.615, 5.301, 8.622], [2.109, 6.927, 8.36], [10.08, 1.79, 8.217], [6.676, 6.567, 10.446], [6.416, 6.373, 8.83], [4.412, 10.348, 8.179], [3.906, 3.559, 7.699], [4.159, 0.345, 6.643], [10.189, 9.479, 12.621], [8.008, 6.763, 12.724], [9.396, 4.462, 6.94], [2.734, 4.638, 14.048], [4.539, 1.135, 10.482], [6.806, 7.455, 6.334], [1.114, 6.364, 7.228], [6.284, 1.548, 8.714], [2.072, 2.208, 8.816], [2.573, 7.153, 5.199], [4.028, 4.717, 8.82], [5.128, 5.672, 8.167], [0.154, 3.095, 10.543], [9.982, 8.108, 9.498], [6.64, 1.864, 7.148], [7.368, 5.939, 6.078], [0.647, 4.794, 12.56], [0.869, 10.465, 12.149], [8.653, 4.683, 11.315], [2.445, 8.632, 13.913], [9.496, 8.738, 6.406], [3.752, 9.564, 5.751], [1.523, 3.654, 6.707], [4.588, 2.63, 11.154], [0.625, 1.867, 9.553], [4.578, 3.936, 10.141], [0.493, 5.216, 5.011], [7.538, 10.011, 12.301], [6.892, 3.44, 6.871], [9.391, 2.93, 12.998], [9.544, 8.254, 7.967], [1.056, 6.641, 5.636], [9.353, 6.902, 10.358], [9.193, 9.41, 10.119], [0.854, 0.574, 10.589], [3.296, 7.754, 7.615], [2.926, 1.389, 6.49], [8.011, 1.134, 6.751], [8.128, 7.974, 17.736], [1.394, 5.602, 13.822], [10.473, 7.84, 5.454], [5.292, 7.533, 5.718], [9.605, 1.288, 6.723], [10.063, 10.273, 6.341], [5.395, 0.386, 9.357], [0.107, 3.94, 6.003], [7.954, 8.522, 5.864], [10.096, 2.412, 5.614], [7.902, 10.205, 10.692], [1.054, 0.54, 17.468], [8.666, 0.288, 17.143], [1.863, 4.149, 21.172], [8.583, 0.648, 22.554], [7.661, 2.202, 16.988], [4.582, 7.653, 20.979], [3.336, 0.65, 22.564], [5.997, 2.399, 21.453], [5.51, 9.43, 19.359], [2.407, 2.664, 13.667], [1.814, 2.448, 17.472], [9.834, 4.152, 20.968], [0.585, 2.409, 19.22], [9.833, 0.651, 20.972], [4.632, 2.403, 22.93], [3.082, 8.9, 18.069], [4.582, 0.654, 20.976], [0.75, 5.9, 21.454], [3.103, 3.957, 16.97], [9.075, 2.871, 15.489], [8.931, 0.752, 14.218], [9.831, 7.651, 20.969], [1.862, 7.652, 21.174], [6.197, 0.689, 17.494], [9.88, 2.402, 22.928], [7.44, 9.401, 22.978], [7.44, 5.896, 22.983], [7.134, 9.46, 16.535], [5.997, 9.4, 21.456], [3.24, 2.403, 18.924], [5.726, 2.533, 19.293], [2.19, 2.4, 22.989], [9.854, 7.505, 18.802], [9.949, 0.648, 18.753], [3.238, 5.969, 18.79], [2.191, 9.4, 22.988], [2.221, 9.654, 12.617], [3.335, 7.65, 22.565], [7.112, 0.65, 21.162], [4.582, 4.157, 20.978], [1.862, 0.65, 21.175], [0.591, 7.375, 17.277], [0.749, 2.4, 21.457], [8.606, 2.25, 18.837], [7.177, 6.052, 17.582], [5.816, 6.041, 19.298], [9.881, 9.396, 22.928], [8.586, 7.646, 22.555], [9.609, 4.123, 18.941], [7.439, 2.397, 22.977], [4.698, 0.838, 18.833], [4.477, 7.736, 18.815], [0.748, 9.399, 21.457], [1.831, 5.871, 17.271], [7.112, 4.15, 21.163], [5.844, 6.21, 14.76], [8.222, 4.194, 17.367], [5.634, 7.851, 16.938], [7.109, 7.648, 21.17], [3.335, 4.15, 22.564], [9.881, 5.897, 22.925], [8.585, 4.147, 22.553], [0.546, 5.789, 19.329], [6.03, 2.708, 15.902], [4.632, 5.901, 22.94], [0.384, 4.162, 17.303], [2.189, 5.9, 22.985], [4.414, 4.227, 18.791], [0.08, 9.347, 19.349], [8.535, 5.878, 19.08], [4.634, 9.402, 22.934], [5.995, 5.898, 21.461], [7.515, 6.793, 14.381], [1.719, 7.161, 13.571], [4.656, 7.345, 15.406], [3.354, 6.374, 16.065], [9.543, 4.586, 15.922], [0.941, 2.354, 15.215], [4.592, 4.362, 15.493], [3.936, 2.237, 14.719], [7.966, 8.542, 14.803], [0.477, 5.386, 15.145], [8.327, 5.904, 15.68], [8.719, 9.597, 13.547], [3.6, 0.781, 16.905], [3.157, 2.68, 11.897], [2.314, 9.904, 16.843], [7.557, 1.732, 12.51], [4.009, 8.371, 14.187], [5.537, 4.819, 17.214], [6.01, 10.386, 15.17], [5.015, 1.208, 15.739]]}, "structure_after_r2SCAN": {"cell_angstrom": [10.5, 10.5, 28.0], "elements": "Si Si O O Si O Si O Si Si O O O O O O Si O O Si O O Si O O O O O Si O O O O Si O O Si Si O O Si O Si Si O O Si Si O O O O O O Si O O O O O O O Si O O Si O Si Si O O Si O O O Hf Hf O Hf Hf O Hf Hf O O O O O O Hf O O O O O O O O O Hf Hf O O O Hf Hf O O O Hf O O O O Hf O Hf O O Hf Hf O Hf Hf Hf Hf O O O O O Hf O Hf O O O O O Hf O O O Hf Al O Al O Al O Sc O O O O Al O O Al Sc O O O Al", "tags": "10101111000111100010000110110000000110011110001110101001110001100001000111221222111212212211122122212112111212222121112212112121112222112121112211111111111111111111", "positions_angstrom": [[9.927, 4.04, 11.626], [3.743, 7.962, 6.051], [1.831, 9.586, 15.004], [6.683, 7.696, 7.946], [8.107, 6.346, 11.136], [1.15, 7.851, 9.373], [9.954, 2.186, 14.178], [2.736, 5.647, 9.15], [7.82, 4.75, 7.104], [2.595, 2.684, 7.38], [5.491, 1.182, 6.217], [0.73, 1.507, 13.023], [5.798, 2.714, 12.153], [8.184, 1.364, 10.681], [6.53, 9.82, 9.863], [7.615, 5.301, 8.622], [2.109, 6.927, 8.36], [10.08, 1.79, 8.217], [6.645, 6.63, 10.425], [6.416, 6.373, 8.83], [4.412, 10.348, 8.179], [3.906, 3.559, 7.699], [4.159, 0.345, 6.643], [10.191, 9.627, 12.602], [8.041, 6.949, 12.614], [9.396, 4.462, 6.94], [2.691, 4.945, 13.782], [4.573, 1.114, 10.495], [6.806, 7.455, 6.334], [1.114, 6.364, 7.228], [6.284, 1.548, 8.714], [2.072, 2.208, 8.816], [2.573, 7.153, 5.199], [4.028, 4.717, 8.82], [5.128, 5.672, 8.167], [0.116, 3.235, 10.411], [10.012, 8.152, 9.481], [6.64, 1.864, 7.148], [7.368, 5.939, 6.078], [0.604, 4.942, 12.358], [0.816, 10.64, 12.069], [8.554, 4.776, 11.236], [2.406, 8.862, 13.663], [9.496, 8.738, 6.406], [3.752, 9.564, 5.751], [1.523, 3.654, 6.707], [4.565, 2.631, 11.105], [0.602, 1.953, 9.502], [4.612, 3.945, 10.12], [0.493, 5.216, 5.011], [7.526, 10.097, 12.219], [6.892, 3.44, 6.871], [9.342, 3.076, 12.846], [9.544, 8.254, 7.967], [1.056, 6.641, 5.636], [9.369, 6.936, 10.305], [9.223, 9.454, 10.104], [0.757, 0.69, 10.527], [3.296, 7.754, 7.615], [2.926, 1.389, 6.49], [8.011, 1.134, 6.751], [7.948, 8.301, 17.46], [1.331, 5.868, 13.561], [10.473, 7.84, 5.454], [5.292, 7.533, 5.718], [9.605, 1.288, 6.723], [10.063, 10.273, 6.341], [5.406, 0.374, 9.346], [0.107, 3.94, 6.003], [7.954, 8.522, 5.864], [10.096, 2.412, 5.614], [7.917, 10.263, 10.622], [0.905, 0.873, 17.152], [8.476, 0.602, 16.918], [1.682, 4.513, 20.84], [8.401, 1.012, 22.222], [7.474, 2.525, 16.755], [4.4, 8.018, 20.647], [3.155, 1.014, 22.232], [5.816, 2.764, 21.121], [5.371, 9.781, 19.028], [2.265, 2.976, 13.429], [1.647, 2.791, 17.166], [9.652, 4.516, 20.636], [0.429, 2.765, 18.899], [9.651, 1.015, 20.64], [4.451, 2.768, 22.598], [2.909, 9.278, 17.834], [4.4, 1.018, 20.644], [0.568, 6.264, 21.122], [2.926, 4.315, 16.688], [8.959, 3.122, 15.291], [8.879, 0.936, 14.11], [9.649, 8.015, 20.637], [1.681, 8.016, 20.842], [5.993, 1.03, 17.162], [9.699, 2.767, 22.596], [7.259, 9.765, 22.646], [7.258, 6.26, 22.651], [6.956, 9.788, 16.287], [5.815, 9.764, 21.124], [3.08, 2.731, 18.618], [5.574, 2.882, 18.945], [2.008, 2.764, 22.657], [9.691, 7.858, 18.466], [9.802, 0.988, 18.444], [3.075, 6.326, 18.495], [2.009, 9.765, 22.656], [2.212, 9.878, 12.387], [3.153, 8.014, 22.234], [6.93, 1.014, 20.83], [4.401, 4.522, 20.646], [1.68, 1.014, 20.844], [0.415, 7.726, 16.935], [0.568, 2.764, 21.125], [8.46, 2.583, 18.573], [7.019, 6.365, 17.307], [5.654, 6.397, 18.99], [9.7, 9.76, 22.596], [8.404, 8.011, 22.223], [9.424, 4.459, 18.633], [7.257, 2.762, 22.645], [4.515, 1.179, 18.512], [4.306, 8.084, 18.508], [0.567, 9.764, 21.125], [1.655, 6.222, 16.981], [6.931, 4.514, 20.831], [5.749, 6.469, 14.554], [8.007, 4.495, 17.111], [5.46, 8.2, 16.647], [6.927, 8.012, 20.838], [3.153, 4.514, 22.233], [9.699, 6.262, 22.593], [8.404, 4.512, 22.221], [0.387, 6.15, 18.994], [5.887, 3.058, 15.6], [4.45, 6.265, 22.608], [0.201, 4.508, 17.007], [2.007, 6.265, 22.653], [4.227, 4.572, 18.479], [-0.071, 9.692, 19.026], [8.382, 6.22, 18.781], [4.452, 9.767, 22.602], [5.813, 6.262, 21.129], [7.413, 7.056, 14.199], [1.65, 7.416, 13.279], [4.545, 7.618, 15.147], [3.188, 6.746, 15.802], [9.44, 4.865, 15.639], [0.84, 2.678, 15.039], [4.472, 4.642, 15.209], [3.775, 2.56, 14.487], [7.839, 8.775, 14.664], [0.387, 5.667, 14.862], [8.257, 6.187, 15.464], [8.706, 9.767, 13.468], [3.458, 1.093, 16.592], [3.073, 2.706, 11.723], [2.179, 10.239, 16.557], [7.494, 1.8, 12.436], [3.974, 8.618, 13.888], [5.363, 5.152, 16.93], [5.96, 10.763, 14.833], [4.905, 1.53, 15.44]]}, "run_times": ["melt and quench of 2 cells with the learned potential PET-MAD, 64 runs (164 atoms): 2,439 to 7,395 s each on 4 vCPUs (AMD EPYC, Intel Xeon).", "r²SCAN relaxation, 128 runs (164 atoms): 96 to 941 s each on 16 vCPUs (AMD EPYC, Intel Xeon).", "HSE06 single point, 4 runs (164 atoms): 360 to 808 s each on 16 vCPUs (AMD EPYC, Intel Xeon)."]}